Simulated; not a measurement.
{"formula": "YMg6Hf", "space_group": "Cmmm", "property": "plasma frequency and Fermi velocity", "method": {"name": "r²SCAN", "program": "The DFT code and BoltzTraP2 26.3.1", "known_error": "In our tests on 28 metals, its plasma frequencies missed the measured ones by 13% in the median and were mostly too high, most of all in the magnets Fe and FeSn, at 1.7 and 2.6 times the measured."}, "notes": ["BoltzTraP2 interpolated the bands from 1296 irreducible k-points. The sums over the Fermi surface are at 300 K, without spin–orbit coupling. The plasma frequency is Drude's, unscreened. All electrons are taken to have one mean free path λ, which isn't calculated. Correlations that make electrons heavier are left out."], "caution": "The crystal's structure or ground state is in some doubt; see the notes after the results.", "values": {"plasma_frequency_eV": 3.33, "rms_fermi_velocity_1e5_m_per_s": 4.87, "resistivity_times_mean_free_path_1e-16_ohm_m2": 23.4, "lowest_plasma_frequency_eV": 3.1, "highest_plasma_frequency_eV": 3.58, "resistivity_times_mean_free_path_along_best_axis_1e-16_ohm_m2": 22.4, "resistivity_times_mean_free_path_along_worst_axis_1e-16_ohm_m2": 25.1}, "structure": {"cell": {"a": 7.794, "b": 9.788, "c": 4.882}, "sites": [["Y", "2a", 0, 0, 0], ["Mg", "4e", 0.25, 0.25, 0], ["Mg", "4h", 0.2595, 0, 0.5], ["Mg", "4j", 0, 0.2563, 0.5], ["Hf", "2b", 0.5, 0, 0]], "relaxed_in": "r²SCAN", "starting_structure": "a calculated one from the Alexandria database"}, "ground_state": {"method": "r²SCAN", "program": "dft", "energy_above_hull_meV_per_atom": 94, "magnetic_order": "none"}, "notes_on_the_results": {"notes": ["The plasma frequency is 3.58 eV along a, 3.29 along b and 3.10 along c, with a root mean square of 3.33. On their own k-mesh, these sums have 0.42 states per eV and atom at the Fermi level.", "The resistivity times λ is 22.4 × 10⁻¹⁶ Ω m² along b, 22.8 along a and 25.1 along c, with a harmonic mean of 23.4.", "The remaining notes are on the crystal's structure and ground state.", "Learned potentials relaxed some other structures of this formula and put them higher, and DFT didn't calculate them, so one may still be lower."]}, "run_times": {"this_property": ["r²SCAN single point with band energies (8 atoms, 240 k-points, bands at 74 k-points): 32 s on 4 vCPUs (Intel Xeon).", "r²SCAN single point with band energies, 6 runs (8 atoms, 240 k-points): from 12 s (bands at 200 k-points) to 21 s (bands at 1,296 k-points) on 16 vCPUs (Intel Xeon), summing to 91 s.", "BoltzTraP2, band interpolation and Boltzmann transport, 4 runs (8 atoms, 6 bands): from 4 s (74 irreducible k-points) to 13 s (1,296 irreducible k-points) on 4 vCPUs (AMD EPYC), summing to 26 s.", "Together these used 28 vCPU-minutes."]}}